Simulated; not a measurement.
{"material": "AlN, as a (0001) film at +2% biaxial strain", "wanted": "its permittivity, stiffness and piezoelectric constants", "series": ["AlN, in a cell of 48 formula units, as a film: the strain changes", "Wurtzites, in a cell of 48 formula units, as a film at +2% strain: the host changes"], "method": "Plane-wave PAW DFT in our DFT code, at 0 K, in a neutral periodic cell of 48 formula units, Al48N48, with a smooth cutoff centred at 570 eV (510 in HSE06). Structures were searched with the learned potential PET-MAD, and relaxed on the forces of r²SCAN+rVV10. The film is a bulk cell with no surfaces, whose plane is held at this strain from the same composition's stress-free wurtzite phase (positive is tensile). Its height is free. Values in r²SCAN, PBEsol and LDA are each relaxed again in that functional, on its own lattice. Gaps are between the last filled and the first empty level on four k-points that include Γ, after a search for lower electronic states, and HSE06's are on the r²SCAN+rVV10 structures. Optical permittivities and Born charges are by perturbation theory, on k-points that our DFT code refines. The ions' harmonic response, the stiffness and the Berry phases are by finite differences on the k-point (¼, ¼, ¼).", "definitions": "Permittivities are relative and at fixed strain, stiffnesses are at fixed field, and piezoelectric constants are the proper ones. All are those of one domain, with no part from moving walls, hopping defects or a change of phase. Axis 3 is c, from a cation to the anion that it bonds along c, and the tensors are averaged about it. d33f = e33/C33 and e31f = e31 − e33·C13/C33 are a clamped film's, kt² = e33²/(e33² + ε₀·ε33·C33), and the sound speed is the longitudinal one at open circuit. Stiffnesses are the slopes of the stress in the strained state, and C13 is that of σ3. The effective polar frequency is that at which one vibration with all the Born charges' strength would give the ions' part of the permittivity. The shifts are means along axis 3, for a field or a strain along it, and linearity is tested only there. Coordinations are Hoppe's effective ones.", "known_errors": ["Mean errors of r²SCAN+rVV10 against measurements at room temperature, with marks that were set beforehand: undoped wurtzites' stiffness, 5% on 15 values (mark 10%); undoped wurtzites' piezoelectric constants, 17% on 6 values (mark 20%); undoped wurtzites' static permittivity, 8% on 5 values (mark 15%); AlScN's stiffness, 5% on 14 values (mark 10%) and 8% on 6 changes with doping (mark 50%); AlScN's piezoelectric constants e, 10% on 11 values (mark 20%) and 22% on 2 changes with doping (mark 50%); AlScN's piezoelectric constants d, 13% on 7 values (mark 30%); d33 in wurtzite alloys other than AlScN, 57% on 4 values (mark 30%), which misses; their gain in d33, 37% on 6 changes with doping (mark 50%); AlN alloys' coupling, 36% on 7 values (mark 30%) and 65% on 2 changes with doping (mark 50%), which misses; AlN alloys' sound speed, 6% on 5 values (mark 7%) and 20% on 3 changes with doping (mark 50%); AlN alloys' static permittivity, 19% on 8 values (mark 20%); wurtzites' optical permittivity, 12% on 11 values (mark 10%) and 37% on 5 changes with doping (mark 50%), which misses.", "For AlN and its alloys alone, the sizes were off by these amounts: static permittivity −35 to +15% (9 values); constants e −13 to +24% (14 values); constants d −22 to +28% (9 values); coupling −4 to +94% (7 values); stiffness −16 to +14% (19 values); optical permittivity −6 to −3% (3 values).", "Most alloys' measured values are films' or resonators', and laboratories differ by up to about half, so that error may not all be the method's. Strained films, GaN's piezoelectric constants and hosts other than AlN, GaN and ZnO weren't checked against measurements.", "Against denser k-meshes, in three alloys, the semilocal permittivities, stiffnesses and e33 moved by 0.2% at most, and the shears' e by under 2%.", "In 8 polar cells VASP, along our DFT code's patterns of shifts, differed on average by 12.6% in the ions' part of ε33, 1.2% in e33 and 0.3% in C33.", "In 12 nitride alloys, the standard deviation between two or three quasi-random arrangements was 0 to 8% in e33, 1 to 12% in d33f and 0 to 5% in ε33."], "phases": {"wurtzite": {"static_permittivity_33": {"r²SCAN+rVV10": 9.54, "r²SCAN": 9.54, "PBEsol": 10.27, "LDA": 9.99}, "static_permittivity_11": {"r²SCAN+rVV10": 8.11, "r²SCAN": 8.14, "PBEsol": 8.61, "LDA": 8.4}, "optical_permittivity_33": {"r²SCAN+rVV10": 4.4, "r²SCAN": 4.39, "PBEsol": 4.8, "LDA": 4.69}, "optical_permittivity_11": {"r²SCAN+rVV10": 4.25, "r²SCAN": 4.24, "PBEsol": 4.61, "LDA": 4.51}, "e33_C_per_m2": {"r²SCAN+rVV10": 1.9, "r²SCAN": 1.85, "PBEsol": 2.0, "LDA": 2.07}, "e31_C_per_m2": {"r²SCAN+rVV10": -0.49, "r²SCAN": -0.47, "PBEsol": -0.54, "LDA": -0.56}, "e15_C_per_m2": {"r²SCAN+rVV10": -0.18, "r²SCAN": -0.17, "PBEsol": -0.21, "LDA": -0.23}, "d33f_pm_per_V": {"r²SCAN+rVV10": 5.85, "r²SCAN": 5.7, "PBEsol": 6.8, "LDA": 6.71}, "e31f_C_per_m2": {"r²SCAN+rVV10": -1.1, "r²SCAN": -1.05, "PBEsol": -1.25, "LDA": -1.31}, "thickness_coupling_kt2_percent": {"r²SCAN+rVV10": 11.6, "r²SCAN": 11.1, "PBEsol": 13.0, "LDA": 13.6}, "C33_GPa": {"r²SCAN+rVV10": 324, "r²SCAN": 325, "PBEsol": 295, "LDA": 308}, "C11_GPa": {"r²SCAN+rVV10": 370, "r²SCAN": 369, "PBEsol": 344, "LDA": 361}, "C12_GPa": {"r²SCAN+rVV10": 111, "r²SCAN": 108, "PBEsol": 109, "LDA": 116}, "C13_GPa": {"r²SCAN+rVV10": 105, "r²SCAN": 103, "PBEsol": 105, "LDA": 111}, "C44_GPa": {"r²SCAN+rVV10": 129, "r²SCAN": 130, "PBEsol": 118, "LDA": 123}, "sound_speed_along_c_km_per_s": {"r²SCAN+rVV10": 10.72, "r²SCAN": 10.72, "PBEsol": 10.34, "LDA": 10.48}, "gap_eV": {"r²SCAN+rVV10": 4.47, "r²SCAN": 4.48, "PBEsol": 3.71, "LDA": 4.0, "HSE06": 5.2}, "lattice_constants_A": {"r²SCAN+rVV10": [3.166, 4.914], "r²SCAN": [3.169, 4.921], "PBEsol": [3.175, 4.919], "LDA": [3.15, 4.88]}, "what_explains_them_in_r²SCAN+rVV10": {"c_over_a": 1.552, "mean_u": 0.3872, "least_and_most_buckling_of_a_column_A": [0.55, 0.55], "volume_per_cation_site_A3": 21.33, "density_g_per_cm3": 3.191, "by_element": {"Al": {"coordination": 4.0, "bond_A": 1.908, "bader_charge_e": 2.5, "born_charge_11_33_e": [2.54, 2.71], "shift_against_N_pm_per_MV_per_cm": 0.22, "shift_against_N_pm_per_percent_of_strain": 1.09}, "N": {"coordination": 4.0, "bond_A": 1.908, "bader_charge_e": -2.5, "born_charge_11_33_e": [-2.54, -2.71]}}, "mean_stress_in_the_plane_GPa": 9.0, "effective_polar_frequency_11_33_per_cm": [646, 599], "ions'_part_of_the_permittivity_33": {"linear": 5.13, "between fields of ±1 MV/cm": 5.13}, "with_the_ions_clamped": {"e33_C_per_m2": -0.33, "C33_GPa": 433}, "ions'_part_of_e33_C_per_m2": {"linear": 2.22, "between strains of ±0.5%": 2.23}}}}, "changes": {"from": "AlN, as a (0001) film at 0% biaxial strain", "the wurtzite phase's static permittivity along c": {"r²SCAN+rVV10": 0.39, "r²SCAN": 0.37, "PBEsol": 0.47, "LDA": 0.46, "methods_agree_on_the_sign": "yes"}, "the wurtzite phase's e33, in C/m²": {"r²SCAN+rVV10": 0.39, "r²SCAN": 0.38, "PBEsol": 0.41, "LDA": 0.42, "methods_agree_on_the_sign": "yes"}, "the wurtzite phase's d33 with its plane clamped, in pm/V": {"r²SCAN+rVV10": 1.92, "r²SCAN": 1.88, "PBEsol": 2.32, "LDA": 2.27, "methods_agree_on_the_sign": "yes"}, "the wurtzite phase's thickness coupling kt², in %": {"r²SCAN+rVV10": 4.8, "r²SCAN": 4.6, "PBEsol": 5.4, "LDA": 5.6, "methods_agree_on_the_sign": "yes"}, "the wurtzite phase's C33, in GPa": {"r²SCAN+rVV10": -60, "r²SCAN": -59, "PBEsol": -59, "LDA": -63, "methods_agree_on_the_sign": "yes"}}, "r²SCAN+rVV10_structure_of_the_wurtzite_phase": {"cell_A": [[9.498, 0.0, 0.0], [0.0, 10.967, 0.0], [0.0, 0.0, 9.829]], "fractional_positions": {"Al": "0.0000 0.0000 0.0000; 0.1667 0.2500 0.0000; 0.0000 0.1667 0.2500; 0.1667 0.4167 0.2500; 0.0000 0.0000 0.5000; 0.1667 0.2500 0.5000; 0.0000 0.1667 0.7500; 0.1667 0.4167 0.7500; 0.0000 0.5000 0.0000; 0.1667 0.7500 0.0000; 0.0000 0.6667 0.2500; 0.1667 0.9167 0.2500; 0.0000 0.5000 0.5000; 0.1667 0.7500 0.5000; 0.0000 0.6667 0.7500; 0.1667 0.9167 0.7500; 0.3333 0.0000 0.0000; 0.5000 0.2500 0.0000; 0.3333 0.1667 0.2500; 0.5000 0.4167 0.2500; 0.3333 0.0000 0.5000; 0.5000 0.2500 0.5000; 0.3333 0.1667 0.7500; 0.5000 0.4167 0.7500; 0.3333 0.5000 0.0000; 0.5000 0.7500 0.0000; 0.3333 0.6667 0.2500; 0.5000 0.9167 0.2500; 0.3333 0.5000 0.5000; 0.5000 0.7500 0.5000; 0.3333 0.6667 0.7500; 0.5000 0.9167 0.7500; 0.6667 0.0000 0.0000; 0.8333 0.2500 0.0000; 0.6667 0.1667 0.2500; 0.8333 0.4167 0.2500; 0.6667 0.0000 0.5000; 0.8333 0.2500 0.5000; 0.6667 0.1667 0.7500; 0.8333 0.4167 0.7500; 0.6667 0.5000 0.0000; 0.8333 0.7500 0.0000; 0.6667 0.6667 0.2500; 0.8333 0.9167 0.2500; 0.6667 0.5000 0.5000; 0.8333 0.7500 0.5000; 0.6667 0.6667 0.7500; 0.8333 0.9167 0.7500", "N": "0.0000 0.0000 0.1936; 0.1667 0.2500 0.1936; 0.0000 0.1667 0.4436; 0.1667 0.4167 0.4436; 0.0000 0.0000 0.6936; 0.1667 0.2500 0.6936; 0.0000 0.1667 0.9436; 0.1667 0.4167 0.9436; 0.0000 0.5000 0.1936; 0.1667 0.7500 0.1936; 0.0000 0.6667 0.4436; 0.1667 0.9167 0.4436; 0.0000 0.5000 0.6936; 0.1667 0.7500 0.6936; 0.0000 0.6667 0.9436; 0.1667 0.9167 0.9436; 0.3333 0.0000 0.1936; 0.5000 0.2500 0.1936; 0.3333 0.1667 0.4436; 0.5000 0.4167 0.4436; 0.3333 0.0000 0.6936; 0.5000 0.2500 0.6936; 0.3333 0.1667 0.9436; 0.5000 0.4167 0.9436; 0.3333 0.5000 0.1936; 0.5000 0.7500 0.1936; 0.3333 0.6667 0.4436; 0.5000 0.9167 0.4436; 0.3333 0.5000 0.6936; 0.5000 0.7500 0.6936; 0.3333 0.6667 0.9436; 0.5000 0.9167 0.9436; 0.6667 0.0000 0.1936; 0.8333 0.2500 0.1936; 0.6667 0.1667 0.4436; 0.8333 0.4167 0.4436; 0.6667 0.0000 0.6936; 0.8333 0.2500 0.6936; 0.6667 0.1667 0.9436; 0.8333 0.4167 0.9436; 0.6667 0.5000 0.1936; 0.8333 0.7500 0.1936; 0.6667 0.6667 0.4436; 0.8333 0.9167 0.4436; 0.6667 0.5000 0.6936; 0.8333 0.7500 0.6936; 0.6667 0.6667 0.9436; 0.8333 0.9167 0.9436"}}, "run_times": ["one phase's search with PET-MAD, and its r²SCAN+rVV10 relaxations in our DFT code (96 atoms): 56 s on 4 vCPUs (AMD EPYC).", "one phase's r²SCAN+rVV10 relaxations in our DFT code as a clamped film, with starts and steps from PET-MAD (96 atoms): 74 s on 4 vCPUs (AMD EPYC).", "r²SCAN+rVV10 relaxations and responses to fields and strains, for 1 phase, in our DFT code (96 atoms): 962 s on 8 vCPUs (AMD EPYC).", "the phases relaxed again in r²SCAN, in our DFT code, with steps from PET-MAD (96 atoms): 86 s on 4 vCPUs (AMD EPYC).", "r²SCAN relaxations and responses to fields and strains, for 1 phase, in our DFT code (96 atoms): 489 s on 8 vCPUs (AMD EPYC).", "the phases relaxed again in PBEsol, in our DFT code, with steps from PET-MAD (96 atoms): 55 s on 4 vCPUs (AMD EPYC).", "PBEsol relaxations and responses to fields and strains, for 1 phase, in our DFT code (96 atoms): 417 s on 8 vCPUs (AMD EPYC).", "the phases relaxed again in LDA, in our DFT code, with steps from PET-MAD (96 atoms): 53 s on 4 vCPUs (AMD EPYC).", "LDA relaxations and responses to fields and strains, for 1 phase, in our DFT code (96 atoms): 300 s on 8 vCPUs (AMD EPYC).", "HSE06 single points in our DFT code, with a search for lower electronic states (96 atoms): 14 s on one H200."]}